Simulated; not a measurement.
{"formula": "Cr4AuGaC2", "space_group": "P-6m2", "property": "relaxed structure and formation energy", "method": {"name": "r²SCAN", "program": "dft", "known_error": "On magnetic metals in our tests, it missed measured formation enthalpies by 0.08 eV per atom and volumes by 2% on average. Its competing phases and elements may have used any of our builds. Put on one zero, their energies agreed within 0.13 meV per atom in nine of ten, but about one magnetic run in fifty ended in another state."}, "notes": ["A learned potential took the relaxation's first steps, and DFT finished it. No distortion of lower symmetry was looked for, except any that an order of spins or orbitals brings, so the crystal may be unstable against one.", "The values with spin–orbit coupling rest on a further run, with no atom moved and the spins started along c. All the others leave it out.", "The hull is built from a list of measured and predicted phases of these elements, in the same method. Most of those were relaxed by a learned potential and then loosely by DFT, which in a few left the potential's cell as it was.", "In our tests the cohesive energies of 22 transition metals missed by 0.4 eV per atom on average, and a compound carries its elements' errors in proportion.", "The states at the Fermi level are averaged over about 0.1 eV.", "A label such as Cr1 counts that element's sites, in the structure's order.", "Our list of phases has no other structure of this formula, so none was compared.", "r²SCAN puts the magnetic metals Cr, Fe and Co too low in energy beside many of their compounds, so one that has been made can seem unstable, most of all where that element is among its competing phases. In our tests, the formation energies of CoSb, Co₂P, Zr₂Co, HfCo₂, FeGe, FeSi and Cr₃Si lay about 0.1 to 0.2 eV per atom above measured ones, but those of Pt's alloys with Cr or Fe (CrPt₃, FePt, FePt₃ and Fe₃Pt) lay about as far below.", "r²SCAN can give a metal moments that are too large, or that the real one lacks, and can choose the wrong order."], "structure": {"cell": {"a": 2.973, "c": 12.735}, "sites": [["Cr", "2g", 0, 0, 0.336], ["Cr", "2h", "1/3", "2/3", 0.1737], ["Au", "1a", 0, 0, 0], ["Ga", "1d", "1/3", "2/3", 0.5], ["C", "2i", "2/3", "1/3", 0.2548]], "relaxed_in": "r²SCAN", "before_relaxation": {"source": "a calculated one from the Open Quantum Materials Database", "space_group": "P-6m2", "cell": {"a": 2.896, "c": 12.787}, "sites": [["Cr", "2g", 0, 0, 0.3389], ["Cr", "2h", "1/3", "2/3", 0.1782], ["Au", "1a", 0, 0, 0], ["Ga", "1d", "1/3", "2/3", 0.5], ["C", "2i", "2/3", "1/3", 0.257]]}}, "values": {"formation_energy_eV_per_atom": -0.042, "energy_above_hull_meV_per_atom": 48, "cohesive_energy_eV_per_atom": 4.47, "band_gap_eV": 0.0, "states_at_fermi_level_per_eV_per_atom": 0.42, "unenhanced_sommerfeld_coefficient_mJ_per_K2_per_mol_of_atoms": 0.98, "density_g_per_cm3": 8.49, "volume_Å3_per_atom": 12.19, "magnetic_order": "ferrimagnetic", "kind_of_order_is_decided_in_this_method": true, "net_moment_μB_per_formula_unit": 0.33, "formation_energy_with_spin_orbit_eV_per_atom": -0.048, "band_gap_with_spin_orbit_eV": 0.0, "states_at_fermi_level_with_spin_orbit_per_eV_per_atom": 0.42, "dimensions_of_bonding": 3, "is_polar": false, "nearest_neighbours_Å": {"Cr–C": 2.0, "Cr–Ga": 2.7, "Cr–Au": 2.8}, "neighbours": {"Cr1": "3 C at 2.00 Å, 9 Cr (3 at 2.69 and 6 at 2.97 Å) and 3 Ga at 2.70 Å", "Cr2": "3 C at 2.00 Å, 9 Cr (3 at 2.69 and 6 at 2.97 Å) and 3 Au at 2.80 Å", "Au": "6 Cr at 2.80 Å and 6 Au at 2.97 Å [anticuboctahedron]", "Ga": "6 Cr at 2.70 Å and 6 Ga at 2.97 Å [anticuboctahedron]", "C": "6 Cr at 2.00 Å [CCr₆ octahedron, angles 84 to 96°]"}, "lowest_mixture_of_other_formulas": [{"formula": "Cr2GaC", "space_group": "P6_3/mmc", "share_of_atoms": 0.5, "formation_energy_eV_per_atom": -0.105, "structure_is_from": "the Materials Project"}, {"formula": "CrAu", "space_group": "P4/mmm", "share_of_atoms": 0.25, "formation_energy_eV_per_atom": -0.147, "structure_is_by_analogy": true}, {"formula": "Cr3C2", "space_group": "Pnma", "share_of_atoms": 0.208, "formation_energy_eV_per_atom": -0.004, "structure_is_from": "the Materials Project"}, {"formula": "C", "share_of_atoms": 0.042}], "energy_above_that_mixture_meV_per_atom": 48}, "notes_on_the_results": {"notes": ["Through its 3 C, each Cr shares edges with 3 Cr, and corners with 9 Cr (Cr–C–Cr 96 to 180°). That count leaves out Au and Ga.", "The formation energy is relative to antiferromagnetic bcc Cr, fcc Au, α-Ga and graphite."]}, "run_times": {"relaxation_and_ground_state": ["The learned potential PET-OMat, first guess at the structure, which DFT may not use (8 atoms): 10 s on 4 vCPUs (AMD EPYC).", "r²SCAN single point (8 atoms, 128 k-points, spin-polarised): 3.2 min on 4 vCPUs (Intel Xeon).", "r²SCAN relaxation, 4 runs (spin-polarised): from 22 s (8 atoms, 507 k-points, 6 steps) to 1.8 min (16 atoms, 180 k-points, 8 steps) on 16 vCPUs (Intel Xeon), summing to 4.8 min.", "r²SCAN single point, 18 runs: from 13 s (8 atoms, 432 k-points, light settings) to 73 s (16 atoms, 288 k-points, spin-polarised, light settings) on 4 vCPUs (Intel Xeon), summing to 9.2 min.", "r²SCAN single point, 11 runs (16 atoms, spin-polarised): from 22 s (288 k-points, light settings) to 72 s (480 k-points) on 16 vCPUs (Intel Xeon), summing to 7.5 min.", "r²SCAN single point with band energies (8 atoms, 1,156 k-points, bands at 216 k-points, spin-polarised): 47 s on 16 vCPUs (Intel Xeon).", "r²SCAN single point with density of states (8 atoms, 300 k-points, 2,400-point k-mesh for the density of states, spin-polarised): 17 s on 16 vCPUs (Intel Xeon).", "r²SCAN+SOC single point with density of states (8 atoms, 300 k-points, 2,400-point k-mesh for the density of states): 32 s on 16 vCPUs (Intel Xeon).", "Together these used 4.5 vCPU-hours."]}}